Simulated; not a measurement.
{"formula": "Ge3N4", "space_group": "P6_3/m", "property": "the cohesive energy, and the share of it that comes from correlation", "method": {"name": "AFQMC on cohesion, starting from the crystal as relaxed in r²SCAN", "program": "Our DFT code; VASP 6.6.1", "as_run": ["Our DFT code calculated the energy by auxiliary-field quantum Monte Carlo (AFQMC) for the structure that r²SCAN relaxed, in a supercell of 28 atoms at one k-point, with a basis made from PBEsol's orbitals. VASP carried it to the infinite crystal by the random-phase approximation (RPA) on Hartree–Fock orbitals."], "by_quantity": ["cohesive energy: AFQMC"], "in_general": "Auxiliary-field quantum Monte Carlo (AFQMC), without a constraint, in a supercell of up to 168 electrons, carried to the infinite crystal by Hartree–Fock and the random-phase approximation (RPA). It leaves out vibrations and spin–orbit coupling. Our DFT code does the random walk, with harder atomic datasets than a ground state's, at their own cutoff. VASP gives Hartree–Fock and the RPA. Our own scripts choose the supercells, extrapolate in the basis and the k-mesh, and add the parts.", "caveats": ["The error is judged from tests against measurements, the walk's noise and the supercell's shape."]}, "notes": ["Our DFT code calculated the energy by auxiliary-field quantum Monte Carlo (AFQMC) for the structure that r²SCAN relaxed, in a supercell of 28 atoms at one k-point, with a basis made from PBEsol's orbitals. VASP carried it to the infinite crystal by the random-phase approximation (RPA) on Hartree–Fock orbitals."], "caution": "Some of these results are doubtful; see the notes after them.", "values": {"cohesive_energy_by_AFQMC_in_eV_per_atom": 4.67, "correction_by_AFQMC_to_the_cohesive_energy_in_eV_per_atom": 0.11, "share_of_the_cohesive_energy_that_comes_from_correlation_in_%": 50}, "structure": {"cell": {"a": 8.044, "c": 3.08}, "sites": [["Ge", "6h", 0.1714, 0.4063, 0.25], ["N", "2c", "1/3", "2/3", 0.25], ["N", "6h", 0.3306, 0.3028, 0.25]], "relaxed_in": "r²SCAN", "starting_structure": "a calculated one from the Materials Project"}, "notes_on_the_results": {"notes": ["Cohesive energy by AFQMC: 4.67 ± 0.07 eV per atom, from free atoms that are calculated in the same way, without zero-point motion.", "r²SCAN itself gives 4.56 eV per atom, so the correction by AFQMC is 0.11 ± 0.07.", "That correction is under twice its error, so it doesn't quite settle whether the two methods disagree.", "On the same structure, Hartree–Fock gives 2.36 eV per atom, and with the RPA's correlation on its orbitals it gives 4.15. The walk adds 0.52 to that, since at a complete basis the RPA overstates the free atoms' correlation more than the crystal's. So correlation gives 50 ± 1% of the cohesive energy.", "All of these leave out spin–orbit coupling, which lowers a free atom of Ge. That would make a measured cohesive energy lower by up to about 0.05 eV per atom, which the error doesn't include.", "The error is judged from tests against measurements, the walk's noise and the supercell's shape. Much of it cancels between two forms of one formula, whose corrections have differed by about 0.02 eV per atom in our runs. The walk had 416 orbitals, and was carried to a complete basis by walking with more for each electron in a cell of 14 atoms. The last part of that way is by a rule that we fitted on smaller crystals and free atoms. It adds 0.35 eV per atom to the walk's correction of the crystal's energy by the RPA, which the free atoms' calculated part largely cancels."], "on_the_method": {"uncertainty_of_the_calculation": {"cohesive energy": "0.07 eV per atom"}}}, "run_times": {"this_calculation": ["Our DFT code, PBEsol ground state (14 atoms, 16 k-points): 2 s on 4 vCPUs (AMD EPYC).", "Our DFT code, free-projection AFQMC energy with its PBEsol orbitals (28 atoms, 1 k-point, 128 correlated electrons, 416 orbitals, statistical error of 0.5 meV per atom): 2.4 h on 60 vCPUs (Intel Xeon).", "Our DFT code, free-projection AFQMC energy with its PBEsol orbitals, 2 runs (14 atoms, 1 k-point, 64 correlated electrons): 5.5 min (208 orbitals, statistical error of 0.6 meV per atom) and 37 min (384 orbitals, statistical error of 0.9 meV per atom) on 32 vCPUs (AMD EPYC)."]}}